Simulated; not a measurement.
{"formula": "PbO", "space_group": "Pbcm", "property": "point defect", "of": {"defect": "S on O's site"}, "method": {"name": "DD-RSH-CAM supercell at one k-point, with the atoms held where r²SCAN+rVV10 left them after a search in PBEsol, and corrected for its size", "program": "VASP 6.6.1, with our DFT code for the band gap and the permittivities, and pydefect 0.10.1 for the correction", "known_error": "This sort of defect wasn't checked systematically, but donors' levels deeper than 0.1 eV were 0.4 eV from measured ones on average, and anion vacancies' 0.2 eV."}, "notes": ["Charges from +4 to −2 were calculated, in a supercell of 64 atoms whose images lie 11.1 Å apart. There, at one mean-value k-point, away from Γ, VASP relaxed 21 defect structures with PBEsol, and then, with r²SCAN+rVV10, the best at each charge that the defect held. A relaxation stops, often at its first step in the second functional, once it is predicted to gain under 4 meV more in the first or 8 meV in the second, and that gain is counted. One that runs out of steps may have up to 50 meV left. The size correction (after Kumagai and Oba) uses a static permittivity of 9 to over 200 by axis.", "VASP then ran DD-RSH-CAM on seven of the defect's structures and on the perfect cell, with the atoms held. Those are the states that were stable in r²SCAN or might become so, and the hybrid hasn't tested any other charge. The valence-band top is the perfect cell's highest level, moved by r²SCAN's step from its k-point to the true top, and the gap of 3.4 eV is DD-RSH-CAM's by our DFT code. These values leave out spin–orbit coupling, which narrows the ground state's gap by 0.12 eV. DD-RSH-CAM's share of exact exchange falls from 100% at short range to 16% at long range, which is the inverse of the crystal's electronic permittivity, and is half way between at 0.4 Å.", "No charge more positive than +4 was calculated, though it may reach one, so a level may be missing. An electron that might trap itself beside it wasn't sought. Only the nearest neighbours are listed, so longer bonds may be left out.", "In our tests on nine oxides of Zn, Cd or main-group metals, DD-RSH-CAM's gap was always wider than the measured one, by 0.7 eV on average. So this gap may be too wide, and levels may lie nearer one edge or both than is given.", "The remaining notes are on the crystal's structure and ground state.", "The gap in r²SCAN+rVV10 is typically 20 to 30% too narrow, by our tests.", "With spin–orbit coupling a gap in r²SCAN+rVV10 is usually too narrow, so it needn't be nearer the real one than the gap without."], "caution": "Some of these results are doubtful; see the notes after them.", "values": {"host_band_gap_eV": 3.38, "stable_charges": [4, 2, 0], "further_charges_may_be_stable": true, "transition_levels": [{"charges": "+4/+2", "above_valence_band_eV": 0.9, "below_conduction_band_eV": 2.49}, {"charges": "+2/0", "above_valence_band_eV": 1.41, "below_conduction_band_eV": 1.98}]}, "structure": {"cell": {"a": 5.93, "b": 5.509, "c": 4.706}, "sites": [["Pb", "4d", 0.2298, 0.0109, 0.25], ["O", "4d", 0.1329, 0.407, 0.25]], "relaxed_in": "r²SCAN+rVV10", "starting_structure": "a measured one from the Crystallography Open Database"}, "ground_state": {"method": "r²SCAN+rVV10", "program": "our DFT code", "energy_above_hull_meV_per_atom": 0, "magnetic_order": "none"}, "notes_on_the_results": {"notes": ["As the Fermi level rises through the gap, the defect's charge goes from +4 to +2, then 0. (+4/+2) lies 0.90 eV above the valence-band top and 2.49 eV below the conduction-band bottom. It takes more than one electron at once (negative U), and there the charge +3 lies 0.33 eV higher. (+2/0) lies 1.41 eV above the valence-band top and 1.98 eV below the conduction-band bottom. It takes more than one electron at once (negative U), and there the charge +1 lies 0.48 eV higher. No negative state was found to be stable in the gap (though the crossing (0/−2) lies only 0.43 eV inside the conduction band).", "Counting from the valence-band top, the study from r²SCAN+rVV10's energies, in HSE06's gap of 3.0 eV, has (+4/+2) at 0.45 eV; (+2/0) at 0.88 eV. That puts (+4/+2) 2.51 eV and (+2/0) 2.08 eV below HSE06's conduction-band bottom.", "At a charge of 0, it has 5 Pb at 2.64 to 3.10 Å and 2 O at 3.15 Å, where O had 4 Pb at 2.23 to 2.46 Å and 2 O at 2.92 Å, and lies 0.6 Å off the site. At a charge of +2, it has 1 O at 1.71 Å, where O had 4 Pb at 2.23 to 2.46 Å (of which 4 Pb are now 2.63 to 3.05 Å away), and lies 0.6 Å off the site, and one O atom has moved 0.7 Å towards the defect's site. At a charge of +4, it has 1 O at 1.62 Å, where O had 4 Pb at 2.23 to 2.46 Å (of which 4 Pb are now 2.90 to 3.73 Å away), and lies 1.5 Å off the site, and one O atom has moved 1.6 Å off its site.", "At a charge of +3, DD-RSH-CAM leaves a force of 1.3 eV/Å, net of any in the perfect cell, on an atom of a localised state that misses being stable by 0.33 eV, so that state might gain up to some tenths of an eV by relaxing."]}, "run_times": {"this_property": ["Our DFT code, r²SCAN DFPT permittivity and Born charges with their ground state (8 atoms, 96 k-points, further k-points of its own for the field's response): 9 s on 16 vCPUs (AMD EPYC).", "Our DFT code, RPA@r²SCAN dielectric matrix at one q-point with its ground state (8 atoms, 4 k-points, 641 empty bands, 150 eV screening cutoff): 7 s on 16 vCPUs (AMD EPYC).", "Our DFT code, DD-RSH-CAM single point (8 atoms, 64 k-points): 26 s on 16 vCPUs (AMD EPYC).", "Our DFT code, DD-RSH-CAM's screened stand-in single point with band energies (8 atoms, 64 k-points, bands at 5 k-points): 58 s on 16 vCPUs (AMD EPYC).", "Our DFT code, r²SCAN single point, 2 runs (8 atoms): 4 s (240 k-points) and 5 s (72 k-points) on 4 vCPUs (AMD EPYC 9R45).", "Our DFT code, r²SCAN single point with band energies, 5 runs (8 atoms): from 4 s (72 k-points, bands at 15 k-points) to 12 s (72 k-points, bands at 49 k-points) on 4 vCPUs, summing to 36 s.", "Our DFT code, HSE06 single point with band energies (8 atoms, 64 k-points, bands at 5 k-points): 53 s on 16 vCPUs (AMD EPYC).", "Our DFT code, r²SCAN DFPT Γ-point phonons, permittivity and Born charges with their ground state (8 atoms, 96 k-points, further k-points of its own for the field's response): 20 s on 16 vCPUs (AMD EPYC).", "Our DFT code, r²SCAN DFPT Γ-point phonons with their ground state (8 atoms, 384 k-points): 33 s on 16 vCPUs (AMD EPYC).", "pydefect, finite-size charge corrections, 36 runs: 2 to 8 s each on 4 vCPUs, summing to 2.2 min.", "Its runs, timed or not, include those on the perfect crystal, and the semilocal search for the defect's structures."]}}